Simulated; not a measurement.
{"formula": "Hf3TiZn2", "space_group": "P4/mmm", "property": "relaxed structure and formation energy", "method": {"name": "r²SCAN", "program": "dft", "known_error": "On alloys and other crystals with few anions or none in our tests, it missed measured formation enthalpies by 0.05 eV per atom and volumes by 1.5% on average. Its competing phases and elements may have used any of our builds. Put on one zero, their energies agreed within 0.13 meV per atom in nine of ten, but about one magnetic run in fifty ended in another state."}, "notes": ["A learned potential took the relaxation's first steps, and DFT finished it. No distortion of lower symmetry was looked for, except any that an order of spins or orbitals brings, so the crystal may be unstable against one.", "The values with spin–orbit coupling rest on a further run, with no atom moved and the spins started along c. All the others leave it out.", "The hull is built from a list of measured and predicted phases of these elements, in the same method. Most of those were relaxed by a learned potential and then loosely by DFT, which in a few left the potential's cell as it was.", "In our tests the cohesive energies of 22 transition metals missed by 0.4 eV per atom on average, and a compound carries its elements' errors in proportion.", "The states at the Fermi level are averaged over about 0.1 eV.", "A label such as Hf1 counts that element's sites, in the structure's order.", "The formation energy is relative to hcp Hf, ω-Ti (lower in r²SCAN than its usual form) and hcp Zn.", "Our list of phases has no other structure of this formula, so none was compared.", "r²SCAN can give a metal moments that are too large, or that the real one lacks, and can choose the wrong order."], "values": {"formation_energy_eV_per_atom": -0.15, "energy_above_hull_meV_per_atom": 47, "cohesive_energy_eV_per_atom": 4.6, "band_gap_eV": 0.0, "states_at_fermi_level_per_eV_per_atom": 0.65, "unenhanced_sommerfeld_coefficient_mJ_per_K2_per_mol_of_atoms": 1.53, "density_g_per_cm3": 10.64, "volume_Å3_per_atom": 18.57, "magnetic_order": "antiferromagnetic", "kind_of_order_is_decided_in_this_method": true, "net_moment_μB_per_formula_unit": 0.0, "formation_energy_with_spin_orbit_eV_per_atom": -0.155, "band_gap_with_spin_orbit_eV": 0.0, "states_at_fermi_level_with_spin_orbit_per_eV_per_atom": 0.63, "dimensions_of_bonding": 3, "is_polar": false, "nearest_neighbours_Å": {"Hf–Zn": 2.87, "Hf–Ti": 2.94}, "neighbours": {"Hf1": "8 Zn at 2.87 Å and 6 Hf (4 at 3.29 and 2 at 3.36 Å)", "Hf2": "4 Zn at 2.87 Å, 4 Ti at 2.94 Å and 6 Hf (4 at 3.29, 1 at 3.36 and 1 at 3.60 Å)", "Ti": "8 Hf at 2.94 Å and 4 Ti at 3.29 Å", "Zn": "8 Hf at 2.87 Å and 5 Zn (4 at 3.29 and 1 at 3.36 Å)"}, "shortest_distances_of_other_pairs_Å": {"Ti–Zn": 3.48}, "lowest_mixture_of_other_formulas": [{"formula": "Hf2Zn", "space_group": "I4/mmm", "share_of_atoms": 0.75, "formation_energy_eV_per_atom": -0.202, "structure_is_from": "the Materials Project"}, {"formula": "Ti2Zn", "space_group": "I4/mmm", "share_of_atoms": 0.25, "formation_energy_eV_per_atom": -0.18, "structure_is_from": "the Materials Project"}], "energy_above_that_mixture_meV_per_atom": 47}, "structure": {"cell": {"a": 3.286, "c": 10.323}, "sites": [["Hf", "1a", 0, 0, 0], ["Hf", "2g", 0, 0, 0.3258], ["Ti", "1d", 0.5, 0.5, 0.5], ["Zn", "2h", 0.5, 0.5, 0.1626]], "relaxed_in": "r²SCAN", "before_relaxation": {"source": "a calculated one from the Alexandria database", "space_group": "P4/mmm", "cell": {"a": 3.22, "c": 10.849}, "sites": [["Hf", "1a", 0, 0, 0], ["Hf", "2g", 0, 0, 0.3264], ["Ti", "1d", 0.5, 0.5, 0.5], ["Zn", "2h", 0.5, 0.5, 0.1613]]}}, "run_times": {"relaxation_and_ground_state": ["The learned potential PET-MAD, first guess at the structure, which DFT may not use (6 atoms): 20 s on 4 vCPUs (Intel Xeon).", "r²SCAN single point, 22 runs: from 11 s (6 atoms, 288 k-points, light settings) to 66 s (12 atoms, 144 k-points, spin-polarised, light settings) on 4 vCPUs (Intel Xeon), summing to 10 min.", "r²SCAN single point (12 atoms, 384 k-points, spin-polarised): 19 s on 16 vCPUs (Intel Xeon).", "r²SCAN relaxation, 5 runs (spin-polarised): from 13 s (6 atoms, 324 k-points, 7 steps) to 35 s (6 atoms, 384 k-points, 7 steps) on 16 vCPUs (Intel Xeon), summing to 2.1 min.", "r²SCAN single point with band energies (12 atoms, 384 k-points, bands at 121 k-points, spin-polarised): 33 s on 16 vCPUs (Intel Xeon).", "r²SCAN single point with density of states (12 atoms, 147 k-points, 1,176-point k-mesh for the density of states, spin-polarised): 24 s on 16 vCPUs (Intel Xeon).", "r²SCAN+SOC single point with density of states (12 atoms, 147 k-points, 1,176-point k-mesh for the density of states): 81 s on 16 vCPUs (Intel Xeon).", "Together these used 2.0 vCPU-hours."]}}